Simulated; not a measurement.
{"formula": "Pr3AsS5Cl2", "space_group": "Cc", "property": "refractive index and optical absorption", "method": {"name": "r²SCAN by independent particles, moved to HSE06's gap, without excitons, local fields, phonons or spin–orbit coupling", "program": "our DFT code"}, "notes": ["The 4f electrons of Pr are held in the core, so every transition from or to them is missing, and the real crystal can absorb light below these onsets.", "The onsets share the error of HSE06's gap. In our tests on six semiconductors with 4f electrons in the core, HSE06's gap was narrower than the measured one, mostly an edge of absorption, by 0.35 eV on average and by up to 0.6.", "Coordinates of k are in the reciprocal axes of the conventional cell.", "The remaining notes are on the crystal's structure and ground state.", "Pr is calculated as trivalent, with its 4f electrons held in the core, so their moment and levels are left out. Its PAW file is pslibrary's, regenerated with an added f projector that was set by agreement with VASP.", "The gap in r²SCAN is usually too narrow, but the 4f levels that are left out, above all Pr's and Tb's, can really lie inside a wide gap, and make the real one narrower still."], "values": {"refractive_index_at_long_wavelengths": 2.42, "electronic_permittivity": 5.87, "refractive_index_at_589_nm": 2.56, "refractive_index_at_589_nm_by_polarisation": {"at 28° from c": 2.54, "along b": 2.55, "at 19° from a": 2.6}, "birefringence_at_long_wavelengths": 0.039, "birefringence_at_589_nm": 0.058, "abbe_number": 13, "onset_of_direct_absorption_at_1_per_μm_eV": 3.17, "onset_above_band_gap_eV": 0.04, "onset_of_direct_absorption_at_10_per_μm_eV": 3.69, "direct_absorption_at_589_nm_per_μm": 0, "efficiency_of_an_ideal_solar_cell_0.5_μm_thick_by_direct_absorption_percent": 2.9}, "structure": {"cell": {"a": 22.158, "b": 6.982, "c": 7.1, "beta": 98.95}, "sites": [["Pr", "4a", 0, 0.2025, 0], ["Pr", "4a", 0.1533, 0.208, 0.6494], ["Pr", "4a", 0.2997, 0.2105, 0.1339], ["As", "4a", 0.4536, 0.1902, 0.9435], ["S", "4a", 0.0304, 0.4235, 0.6646], ["S", "4a", 0.0736, 0.0546, 0.3287], ["S", "4a", 0.2295, 0.0553, 0.3947], ["S", "4a", 0.3864, 0.0499, 0.4705], ["S", "4a", 0.4187, 0.4164, 0.1294], ["Cl", "4a", 0.1606, 0.3925, 0.0153], ["Cl", "4a", 0.2845, 0.3993, 0.7682]], "relaxed_in": "r²SCAN", "starting_structure": "a calculated one from the Materials Project"}, "ground_state": {"method": "r²SCAN", "program": "our DFT code", "energy_above_hull_meV_per_atom": 0, "magnetic_order_without_4f_moments": "none"}, "notes_on_the_results": {"notes": ["Every transition is moved up by 0.52 eV, which makes the least direct gap 3.13 eV, as in HSE06. That is also its band gap.", "The transition across r²SCAN's least direct gap, at the zone-boundary point k = (1, 0, 0), is weak: its Kane energy 2|p|²/m is 0.57 eV, as a mean over polarisations. The first transition at that point whose mean Kane energy is 1 eV or more lies 1.08 eV higher.", "Some polarisation reaches 1 per μm at 3.14 eV, and at 3.37 eV all of them do, a spread of 0.23 eV. The first polarisation lies at 40° from a and the last at 48° from a, 87° apart.", "Up to 10 eV, the mean ε₂, smoothed, has a peak of 9.0 at 6.2 eV.", "Sunlight (AM1.5G) offers 1.2 mA/cm² above the band gap of 3.13 eV, of which a film 500 nm thick on a mirror, with no reflection at its front, absorbs 1.1. With only the radiative loss of a perfect absorber with that gap, a film's efficiency would be 2.9%."], "on_the_method": {"known_error": "We have no test with 4f electrons held in the core, and in our tests on 54 other crystals with direct gaps over 1.2 eV, it missed the refractive index measured below the gap by 3% on average."}}, "run_times": {"this_property": ["Our DFT code, HSE06 single point with band energies (22 atoms, 25 k-points, bands at 6 k-points): 5.2 min on 32 vCPUs (AMD EPYC).", "Our DFT code, r²SCAN single point with independent-particle optics, 2 runs (22 atoms, 32 k-points): 72 s (1 k-point for the optics, 74 empty bands) and 15 min (129 empty bands) on 4 vCPUs (AMD EPYC).", "Together these used 3.8 vCPU-hours."]}}